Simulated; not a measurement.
{"formula": "ErNiC2", "space_group": "Amm2", "property": "orbital make-up of the electronic states", "method": {"name": "r²SCAN, with Löwdin's projections of the states", "program": "our DFT code", "known_error": "In our tests on 61 crystals, our DFT code and VASP agreed within 0.05 eV on a centre and 1 point on a share nine times in ten, but another choice of orbitals often changes a share by 10 to 60% of itself, and typically moves a centre by 0.1 eV, or by 0.3 for an early metal's d and 0.7 for a metal's p."}, "notes": ["Our DFT code projects the states on free atoms' orbitals, made orthogonal by Löwdin's method, and our own script averages over energy, so counts and shares are approximate.", "A shell's centre is the mean energy of the middle 80% of its filled states, over all its element's atoms, and its marks are the means around their 10% and 90% points. Its count includes its share of the bonds, so a formally empty shell has one too.", "Energies are from the Fermi level, and states are counted down to −12 eV, or −17 for Er 5d and C 2p. A shell may have gaps between its marks, so its centre is a mean and needn't be a level. Weight in a distant band can pull a mark far out, and the centre too.", "Densities of states are of both spins, and are converged to about 5%, except beside narrow peaks and in dips. Those at the Fermi level are averaged over about 0.1 eV, so beside a steep edge they take in its tail.", "The rest of the states lies in shells that aren't named, such as most elements' outer s, or in no orbital, as between the atoms. Most metals' empty p shells aren't projected on, so their neighbours' counts and shares take in part of that weight.", "The d shell of Er is wide enough to take in part of the neighbours' states, so its weight in the filled states and at the Fermi level can be too high.", "The remaining notes are on the crystal's structure and ground state.", "Er is calculated as trivalent, with its 4f electrons held in the core, so their moment and levels are left out. Its PAW file is pslibrary's, regenerated with an added f projector that was set by agreement with VASP."], "values": {"filled_shells": {"Er 5d": {"electrons_per_atom": 2.0, "centre_eV": -4.36, "lower_mark_eV": -11.3, "upper_mark_eV": -0.7}, "Ni 3d": {"electrons_per_atom": 8.7, "centre_eV": -3.0, "lower_mark_eV": -5.6, "upper_mark_eV": -1.6}, "C 2p": {"electrons_per_atom": 3.3, "centre_eV": -5.77, "lower_mark_eV": -10.6, "upper_mark_eV": -2.1}}, "states_at_the_fermi_level_per_eV_per_atom": 0.24, "mean_states_per_eV_per_atom_in_ranges_from_the_fermi_level": {"−1.5 to 0 eV": 0.23, "−0.3 to 0 eV": 0.23, "0 to 0.3 eV": 0.3, "0 to 1.5 eV": 0.29}, "shares_at_the_fermi_level_percent": {"Er 5d": 37, "Ni 3d": 28, "C 2p": 27, "the rest": 7}, "states_at_the_fermi_level_per_eV_per_atom_of_its_element": {"Er 5d": 0.37, "Ni 3d": 0.27, "C 2p": 0.13}}, "structure": {"cell": {"a": 3.528, "b": 4.468, "c": 5.947}, "sites": [["Er", "2a", 0, 0, 0], ["Ni", "2b", 0.5, 0, 0.3907], ["C", "4e", 0.5, 0.1532, 0.7002]], "relaxed_in": "r²SCAN", "starting_structure": "a calculated one from the Materials Project"}, "ground_state": {"method": "r²SCAN", "program": "our DFT code", "energy_above_hull_meV_per_atom": 0, "magnetic_order_without_4f_moments": "none"}, "notes_on_the_results": {"notes": ["Within 1.5 eV of the Fermi level the density of states, per eV and atom and averaged over about 0.1 eV, is highest (0.54) at the upper end of that range. Within 1.5 eV of the Fermi level it is lowest (0.19) at −1.25 eV."]}, "run_times": {"this_property": ["Our DFT code, r²SCAN single point with density of states (4 atoms, 10×10×10 k-mesh, 6,156-point k-mesh for the density of states): 45 s on 4 vCPUs (AMD EPYC)."]}}